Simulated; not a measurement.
{"film": "NiSi", "face": "NiSi(111)", "precursor": "Ni(EtCp)2", "co_reactants": ["SiCl4", "H2"], "abbreviations": {"EtCpH": "1-ethylcyclopentadiene, C7H10", "EtCp": "ethylcyclopentadienyl, C7H9"}, "about": "A calculated cycle of thermal atomic layer deposition (ALD), in growth on one face of the film itself, so it says nothing of nucleation on another material. Its values are calculated, and use a measurement only where they say so. The precursor and the process may never have been tried, and volatility wasn't calculated. * marks an adsorbed species, (g) a gas and (s) a solid. Formulas show which atoms are joined, and no multiple bonds.", "caveat": "In rev-vdW-DF2's tests of this slab with Cl, CO and an adatom, a finer k-mesh than the energies' moved an energy of adsorption by up to 0.01 eV (0.8%), a wider cell (where the site was the same) by 0.009 eV (0.7%), and more held layers by 0.03 eV (2.3%), where the percentages are of those energies' mean size.", "series": ["Thermal ALD on NiSi(111) with SiCl4 and then H2, in which the metal's precursor changes", "Thermal ALD on NiSi(111) from Ni(EtCp)2, in which the co-reactant changes", "Thermal ALD from Ni(EtCp)2 and SiCl4 and then H2, in which the film or its face changes"], "conditions": "Ni(EtCp)2 at 10 Pa for 2 s, then SiCl4 at 100 Pa for 10 s, then H2 at 100 Pa for 10 s, each followed by 5 s in vacuum.", "method": {"slab": "The slab was cut from the crystal at rev-vdW-DF2's lattice (a = 5.156, b = 3.364, c = 5.600 Å), and is 8.2 Å thick, with its lowest 57% of atoms held and Ni and Si outermost. In rev-vdW-DF2 it had the lowest surface energy, by only 1 to 3%, of 39 endings of 9 low-index faces that aren't polar, each in its smallest cell, at chemical potentials midway between those of the film's equilibria with its two neighbouring solids.", "dft": "Plane-wave PAW DFT in our DFT code. Each adsorbed fragment and each step was calculated alone on a slab about 11 to 14 Å wide. Learned potentials proposed poses and paths, and rev-vdW-DF2 gave the structures and the adsorbates' harmonic vibrations. r²SCAN+rVV10, optB88-vdW and RPBE are single points on those. optB88-vdW is close kin to rev-vdW-DF2, so their agreement shows little. RPBE has no dispersion, and can leave a molecule unbound on those structures, which acts as a false barrier to its landing, so its kinetics means little for bulky precursors.", "network": "The steps were listed by rule: the loss of each ligand, the scissions of small fragments, chosen transfers of H and of ligands, and the ways to volatile products. A step outside that list may be faster. A metal complex or silane that any of our cycles doses is taken only in the pose in which it lands, even where a step makes it on the face. Some have a form that is lower by 0.2 to about 2 eV, so such a step can be far too slow. A larger ligand breaks down only by the one or two routes that a rough search with the learned potential PET-MAD found easiest, and takes H in one order. That choice matters: for one Ru precursor, adding other cycles' carbon fragments cut the growth 7 to 600 times, and the precursor's own deposition thousands of times.", "rates": "Harmonic transition-state theory, on the adsorbates' own modes less a saddle's lowest, with those under 50 cm⁻¹ raised to that, and ideal gases with their full entropy. There's no tunnelling, and equivalent paths count once. Diffusion and a molecule's landing in its adsorbed state are assumed to have no barrier. An atom joins or leaves a solid, with no barrier, as a bare adatom. On a flat face a lone one usually lies well above the solid, so the last ligand may leave more easily at a real step or island. A metal atom can also do so with one of the face's O, as at a kink, and in a further run with one halogen. Either can give etching, which may or may not be real. Where DFT's layers of a compound film's own elements, or of Al or Zn, gather into islands, atoms also pass straight between those and the solids, which can speed etching as well as growth, though a step's values are a lone adatom's. Other atoms first have to leave theirs.", "simulation": "Our own mean-field rate equations, with 15 sites a nm² and nothing fitted to measurements, ran from the clean face for up to 100 cycles. Residues can go on building up for thousands, so even a growth that isn't marked as still changing may later fall, or stop. By-products never return, one with a metal, Si or B but no C or H leaves no faster than its vapour pressure in that functional allows (where it isn't also a reactant, and the calculated solids and 100 Pa of O2 can make it up; RPBE's is often many powers of ten above the others', and can give false etching), and the face keeps its structure. In a cycle, residues stay on top and block the face, and a solid that their chemical potentials favour is only noted. The precursor was also run by itself, on the steps that all its cycles on this face share, and once more with its metal's carbides, nitrides, oxides and phosphides free to grow and one atomic layer of the film within reach. Any carbon of its own can also become graphite, with no barrier, in a third such run, and in no other. In those three its own O, and its N except on a nitride, are crowded as its other fragments are. No other solid has a surface of its own, so the model can miss the growth of an oxide that ends a real window. The cycles ended sooner only where they repeated exactly, or were very slow to integrate. Any others are marked as still changing if their deposit varied by over 5% plus 0.005 atoms a nm² in the last 30, unless they swing. A swing's mean can depend on the time steps. The metal and each calculated compound of the film's two elements can grow, with no barrier to nucleation or to mixing, though a bare metal atom reaches a compound only through its pure solid, and one atomic layer of the earlier film can react in each cycle, or in the whole of a reactant's run by itself. Many windows rest on that depth. Si or B that nothing takes up stays adsorbed, so its dose limits itself by assumption. Bare foreign adatoms that are under 1e-20 a site name no solid, unless the face also holds islands of them, or bare carbon chains.", "crowding": "A fragment's binding weakens as in DFT's layers of it, or of one with the same two or more atoms other than H, and steeply beyond the densest, which a small cell can make too sharp for a large ligand. Any other, and NH3, is raised by the layer's spreading pressure times its van der Waals footprint, and if it's volatile by at most its binding. Any attraction in DFT's layers is left out, unless single atoms gather into islands. A gas with a calculated vapour pressure counts as volatile above 1e-4 Pa, a sharp switch that can itself start or stop the growth. Only this cycle's own layers lend their curves, so another cycle on this face may crowd the same fragment differently. A molecule that may lie on top of the layer takes almost no room, so one that evaporates slowly can pile up past a layer. A metal complex's saddle is raised as its reactants are, and any other by the mean of its two sides. There are no hydrogen bonds between unlike species, so NH3 and H2O are hindered too much. In 5678 of our rev-vdW-DF2 calculations of a fragment or a saddle in a layer of another, made after this rule was chosen, the mean rise was 0.52 eV, and 0.80 eV by this rule, whose mean error was 0.50 eV (77% of the rises' mean size). 40% of those layers were of O, CO, Cl or F, and 75% on pure metals. A full layer can jam, since a step's products need their whole size in it, which can give a false lack of growth. Growth can be very sensitive to those sizes: making one residue 7% smaller cut one cycle's a hundredfold, and giving fragments that differ only in H their own sizes, in place of one, moved some onsets by over 200 K, in several functionals alike. The model also assumes that H crowds only H, that bare metal atoms crowd only each other, that a co-reactant's own O, N, halogen, Si, B, Al or Zn species crowd only each other (but for O beside a halide or oxide precursor), and that all the rest crowd each other. In DFT's layers those groups do crowd each other. The assumption stands in for a real layer's defects and for reactions on top of it, so the groups' amounts can add up to more than a real face holds. One further run has a single group. Where a layer was calculated in two cells, and its lone fragment binds more strongly in the wider one than in the narrower, that gain is left out, as is any smaller repulsion."}, "checks_against_measurements": ["This model missed our pass mark against published processes (70% of each outcome right, and temperatures within 50 K, better than guessing their median and 75% in order). So did an earlier version, whose cases guided its changes. It ran at its own doses, on flat faces, and is fitted to no case, but wasn't built blind to any. Growth counted, self-limited or not, at any temperature that the paper tried, unless one foreign solid stayed favoured. The figures are rev-vdW-DF2's. Its new cases are too few for a pass. Of 6 processes that grew the metal, it grew it in 3, but all of those are just old cases with one more dose. In 6 that grew an oxide or a nitride, it grew no metal, but nothing else either. For 7 precursors, its temperatures of decomposition were a mean 219 K from the published ones (42% of the absolute temperature; +162 K with its sign), or 120 K (23%; +40 K) if their carbon can become graphite, against 85 K for guessing their median. Many of the published ones are only upper bounds, and one is disputed. On the old cases, which are no test of the changes, it grew the metal in 19 of the 24 that did (RPBE in 4, and rev-vdW-DF2 in 2 if every adsorbate crowds every other), and wrongly in 3 of the 11 that didn't. It was off by 78 K (16%; +58 K) in 18 lowest reported temperatures of growth, against 47 K for guessing, and by 267 K (50%; +255 K) in 8 of decomposition, or 126 K (24%; +37 K) with graphite, against 86 K. Temperatures outside 50 to 650 °C count as those ends, and without graphite 9 of the 15 precursors didn't decompose below 650 °C. Most of the processes that grew the metal burn the ligands of Ru, Rh or Ir, and none confirms the model's growth from a chloride, or of a silicide or an aluminide.", "Against the tabulated enthalpies of 26 whole reactions of 12 precursors (halides, carbonyls and RuO₄), for each molecule of precursor, the mean absolute error was 1.57 eV (47% of the mean size) in rev-vdW-DF2, 1.59 (47%) in r²SCAN+rVV10, 1.94 (57%) in optB88-vdW and 1.76 (52%) in RPBE. Every one was too far uphill in every method, so the methods' spread doesn't show this error. VASP repeated three of them in all but RPBE, and was a further 0.05 to 0.36 eV uphill (2% to 13% of the error). In rev-vdW-DF2, 93 differences between them of over 0.3 eV (5.1 on average) were 15% off, and 95% had the right sign. So rev-vdW-DF2 missed our pass mark (0.5 eV and 15%). For 3 that burn two precursors' ligands, the mean absolute error was 5.53 eV (8.9% of the mean size) in rev-vdW-DF2, 4.46 (7.1%) in r²SCAN+rVV10, 5.67 (9.1%) in optB88-vdW and 4.88 (7.8%) in RPBE. So rev-vdW-DF2 missed our pass mark (the same).", "Against 15 barriers of small molecules on Ru, Rh, Ir and NiAl, derived from measurements (three are those of functionals that match molecular beams, one of them RPBE), the mean absolute error was 0.41 eV (46% of the mean size) in rev-vdW-DF2, 0.50 (55%) in r²SCAN+rVV10, 0.35 (39%) in optB88-vdW and 0.16 (18%) in RPBE. On average rev-vdW-DF2 put the 7 from the gas 0.56 eV (77%) too low, the 5 splittings on the surface 0.29 eV (31%) too low and the 3 recombinations 0.28 eV (22%) too high. In rev-vdW-DF2, 29 differences between them of over 0.2 eV (0.87 on average) were 58% off, and 86% had the right sign. So rev-vdW-DF2 missed our pass mark (0.2 eV and 25%, with differences under 50% off and 85% right in sign). RPBE met it. Trends between faces are barely tested. No measured case had a halogen, a precursor or a large ligand, or was on Mo or a silicide.", "Against 9 binding energies of H, O and small molecules on Ru, Rh and Ir, derived from measurements, the mean absolute error was 0.33 eV (29% of the mean size) in rev-vdW-DF2, 0.49 (43%) in r²SCAN+rVV10, 0.33 (29%) in optB88-vdW and 0.29 (25%) in RPBE. In rev-vdW-DF2, all of them were too strong. RPBE's error is mostly that of NH₃ and two alkanes, which it binds too weakly or not at all. In rev-vdW-DF2, 7 differences between them of over 0.2 eV (0.61 on average) were 25% off, and 100% had the right sign. So rev-vdW-DF2 missed our pass mark (0.2 eV and 25%, with differences under 50% off and 85% right in sign). Trends between faces are barely tested. No measured case had a halogen, a precursor or a large ligand, or was on Mo or a compound."], "this_network": {"fragments": 86, "steps": {"with a saddle": 109, "with no saddle on their lowest proposed path": 2, "with an estimated top": 3, "dropped, since a fragment of theirs falls apart by itself": 1}, "layers": 13}, "how_steps_are_given": "Each functional's list is the reaction energy and the barrier (electronic, in eV), and log10 of the rate constant per second at 200, 300 and 400 °C. All are for the bare face, and count from reactants that lie apart, so crowding changes them. A rate is the constant times each reactant's coverage, and a landing's is for one site at its dose's pressure. The bonds and the prefactor are rev-vdW-DF2's, and the prefactor goes with the electronic barrier at 300 °C. The lists of fastest steps rank only scissions, chosen transfers and desorption, and not additions or most other reverse steps, which may be faster.", "cycle": {"simulation": "rev-vdW-DF2's at 325 °C", "outcome": "unlimited growth, off the film's composition, with solid C favoured", "its last cycle's balance for each Ni atom, to two figures, without traces but with side reactions, which an endless supply of gas can make huge": "0.021 Ni3Si(s) + Ni(EtCp)2(g) → Ni(s) + 2 cyclo[C(CHCH3)CHCHCHCH](g) + H2(g)", "route": "One closed route along that cycle's net flows, for one unit of Ni. Others run beside it, so its net reaction needn't be the balance. On balance this route takes up no SiCl4 and H2.", "net": {"reaction": "Ni(EtCp)2(g) → Ni(s) + 2 cyclo[C(CHCH3)CHCHCHCH](g) + H2(g)", "electronic energy, and free energy at 200, 300 and 400 °C with each gas at 1 bar, in eV": {"rev-vdW-DF2": [1.43, -0.26, -0.55, -0.84], "r²SCAN+rVV10": [2.06, 0.37, 0.08, -0.21], "optB88-vdW": [1.38, -0.32, -0.61, -0.9], "RPBE": [1.06, -0.63, -0.93, -1.22]}, "agreement": "The functionals disagree on the sign at 300 °C, where they differ by up to 1.01 eV, or 186% of its mean size.", "by_other_methods": {"about": "Enthalpy at 298 K, partly from measurement. The gases and the solid's free atoms are in each method, in Gaussians, with rev-vdW-DF2's vibrations. The atoms condense by their elements' measured enthalpies of sublimation (CRC Handbook, 2000), and a compound forms from its elements in rev-vdW-DF2. It has no spin–orbit coupling, whose lowering of a heavy atom would put deposition further downhill. No rate or simulation uses it. Against the tabulated enthalpies of 12 reductions of gaseous halides and oxides by H₂, the mean absolute error was 0.46 eV (20% of the mean size) in ωB97M-V, 0.55 (23%) in ωB97M(2) and 0.35 (15%) in CCSD(T). So ωB97M-V missed our pass mark (0.5 eV and 15%). On the 26 reactions by which the slabs' methods were checked, the mean absolute error was 0.72 eV (21% of the mean size) in ωB97M-V, 0.85 (25%) in ωB97M(2) and 0.32 (9.4%) in CCSD(T). On the 3 that burn ligands, the mean absolute error was 1.68 eV (2.7% of the mean size) in ωB97M-V, 1.68 (2.7%) in ωB97M(2) and 0.32 (2.1%) in CCSD(T) (on the 1 that gave a value). No scored case had Rh or Ir. The double hybrid ωB97M(2) can break down on Ni and Co complexes: it gives 4.0 eV for Ni(CO)4 → Ni + 4 CO, over twice CCSD(T)'s 1.9. No scored case had Co.", "enthalpy_at_25_°C_eV": {"ωB97M-V": 1.56, "ωB97M(2)": 2.49}}}, "doses": [{"dose": "Ni(EtCp)2", "sum": "Ni(EtCp)2(g) → Ni(s) + 2 cyclo[C(CHCH3)CHCHCHCH](g) + H2(g)", "steps": [{"step": "Ni(EtCp)2(g) → Ni(EtCp)2*", "rev-vdW-DF2": [-2.15, 0.0, 3.7, 3.7, 3.6], "r²SCAN+rVV10": [-2.03, 0.0, 3.7, 3.7, 3.6], "optB88-vdW": [-2.21, 0.0, 3.7, 3.7, 3.6], "RPBE": [-0.59, 0.0, 1.8, 0.9, 0.3]}, {"step": "Ni(EtCp)2* → Ni(cyclo[C(CHCH3)CHCHCHCH])(EtCp)* + H*", "rev-vdW-DF2": [-1.63, 0.95, 4.9, 6.5, 7.6], "r²SCAN+rVV10": [-1.93, 1.0, 4.3, 6.0, 7.2], "optB88-vdW": [-1.55, 0.94, 4.9, 6.5, 7.6], "RPBE": [-0.31, 0.81, 6.3, 7.6, 8.5], "bonds_at_the_saddle": "C–H 1.68 Å", "log10_prefactor": 14.8}, {"step": "Ni(cyclo[C(CHCH3)CHCHCHCH])(EtCp)* → Ni(EtCp)* + cyclo[C(CHCH3)CHCHCHCH]*", "rev-vdW-DF2": [-1.09, 8.9, 9.8, 10.5], "r²SCAN+rVV10": [-1.11, 0.67, 7.1, 8.4, 9.3], "optB88-vdW": [-1.11, 0.32, 10.8, 11.5, 11.9], "RPBE": [-1.63, 0.0, 13.0, 13.1, 13.1], "bonds_at_the_saddle": "Ni–C 2.87 Å", "log10_prefactor": 14.3}, {"step": "Ni(EtCp)* → Ni(cyclo[C(CHCH3)CHCHCHCH])* + H*", "rev-vdW-DF2": [-0.65, 0.71, 6.5, 7.6, 8.4], "r²SCAN+rVV10": [-0.82, 0.72, 6.5, 7.6, 8.4], "optB88-vdW": [-0.63, 0.7, 6.6, 7.7, 8.5], "RPBE": [-0.5, 0.73, 6.4, 7.5, 8.3], "bonds_at_the_saddle": "C–H 1.80 Å", "log10_prefactor": 13.9}, {"step": "Ni(cyclo[C(CHCH3)CHCHCHCH])* → Ni* + cyclo[C(CHCH3)CHCHCHCH]*", "rev-vdW-DF2": [0.47, 1.0, 1.8, 3.7, 5.0], "r²SCAN+rVV10": [0.54, 1.02, 1.7, 3.5, 4.9], "optB88-vdW": [0.46, 0.99, 2.0, 3.8, 5.1], "RPBE": [0.53, 1.18, 0.0, 2.1, 3.7], "bonds_at_the_saddle": "Ni–C 2.14 Å", "log10_prefactor": 12.5}, {"step": "cyclo[C(CHCH3)CHCHCHCH]* → cyclo[C(CHCH3)CHCHCHCH](g)", "times": "2", "rev-vdW-DF2": [2.38, 2.38, -5.8, -1.5, 1.5], "r²SCAN+rVV10": [2.71, 2.71, -9.3, -4.4, -1.0], "optB88-vdW": [2.36, 2.36, -5.5, -1.3, 1.7], "RPBE": [0.95, 0.95, 9.5, 11.1, 12.2], "log10_prefactor": 19.5}, {"step": "2 H* → H2*", "rev-vdW-DF2": [1.15, 1.33, -0.4, 2.0, 3.7], "r²SCAN+rVV10": [1.43, 1.52, -2.3, 0.4, 2.3], "optB88-vdW": [1.15, 1.39, -1.0, 1.5, 3.2], "RPBE": [1.08, 1.35, -0.6, 1.8, 3.5], "bonds_at_the_saddle": "H–H 0.88 Å", "log10_prefactor": 13.7}, {"step": "H2* → H2(g)", "rev-vdW-DF2": [0.07, 0.07, 10.9, 10.9, 10.8], "r²SCAN+rVV10": [0.06, 0.06, 11.0, 11.0, 10.9], "optB88-vdW": [0.08, 0.08, 10.7, 10.7, 10.7], "RPBE": [-0.02, 0.0, 11.8, 11.6, 11.4], "log10_prefactor": 11.5}, {"step": "Ni* → Ni(s)", "reaction_energy_eV": {"optB88-vdW": 0.49, "RPBE": 0.59}}]}]}, "competing_reactions": {"fastest_steps_of_each_reactant_and_ligand": {"Ni(EtCp)2*": [{"step": "Ni(EtCp)2* → Ni(cyclo[C(CHCH3)CHCHCHCH])(EtCp)* + H*", "values": "as above"}, {"step": "Ni(EtCp)2* → Ni(EtCp)* + (EtCp)*", "note": "Its top isn't a converged saddle, but is held where a learned potential's was.", "rev-vdW-DF2": [-2.84, 4.9, 6.2, 7.1], "r²SCAN+rVV10": [-3.13, 0.49, 7.8, 8.5, 9.1], "optB88-vdW": [-2.74, 0.78, 4.8, 6.1, 7.0], "RPBE": [-2.06, 1.32, -1.0, 1.3, 2.9], "log10_prefactor": 12.9}, {"step": "Ni(EtCp)2* → Ni(EtCp)2(g)", "rev-vdW-DF2": [2.15, 2.15, -1.7, 2.1, 4.8], "r²SCAN+rVV10": [2.03, 2.03, -0.4, 3.2, 5.7], "optB88-vdW": [2.21, 2.21, -2.4, 1.6, 4.3], "RPBE": [0.59, 0.59, 13.0, 13.1, 13.1], "log10_prefactor": 21.0}], "SiCl4*": [{"step": "SiCl4* → SiCl4(g)", "rev-vdW-DF2": [0.41, 0.41, 12.0, 12.5, 12.9], "r²SCAN+rVV10": [0.44, 0.44, 11.7, 12.3, 12.7], "optB88-vdW": [0.52, 0.52, 10.8, 11.5, 12.0], "RPBE": [-0.24, 0.0, 13.0, 13.1, 13.1], "log10_prefactor": 16.1}, {"step": "SiCl4* → SiCl3* + Cl*", "rev-vdW-DF2": [-1.53, 0.52, 6.9, 7.8, 8.5], "r²SCAN+rVV10": [-1.67, 0.6, 6.0, 7.1, 7.9], "optB88-vdW": [-1.53, 0.55, 6.6, 7.6, 8.3], "RPBE": [-1.28, 0.81, 3.9, 5.3, 6.4], "bonds_at_the_saddle": "Si–Cl 2.13 Å", "log10_prefactor": 12.4}], "H2*": [{"step": "H2* → H2(g)", "values": "as above"}, {"step": "H2* → 2 H*", "rev-vdW-DF2": [-1.15, 0.18, 7.8, 8.0, 8.2], "r²SCAN+rVV10": [-1.43, 0.09, 8.8, 8.9, 8.9], "optB88-vdW": [-1.15, 0.25, 7.1, 7.5, 7.7], "RPBE": [-1.08, 0.28, 6.8, 7.2, 7.5], "bonds_at_the_saddle": "H–H 0.88 Å", "log10_prefactor": 9.6}], "(EtCp)*": [{"step": "(EtCp)* → cyclo[C(CHCH3)CHCHCHCH]* + H*", "rev-vdW-DF2": [0.12, 1.3, 1.0, 3.1, 4.7], "r²SCAN+rVV10": [0.09, 1.44, -0.4, 1.9, 3.6], "optB88-vdW": [0.08, 1.36, 0.4, 2.7, 4.2], "RPBE": [0.12, 1.44, -0.4, 2.0, 3.7], "bonds_at_the_saddle": "C–H 2.04 Å", "log10_prefactor": 14.6}]}, "the_precursor_alone": {"about": "One dose and purge of the precursor on the clean face at 400 °C, in rev-vdW-DF2's simulation.", "gases_given_off_less_taken_up_per_nm2": {"cyclo[C(CHCH3)CHCHCHCH](g)": 47, "H2(g)": 24, "Ni(EtCp)2(g)": -24, "EtCpH(g)": 0.0059}, "left_on_each_nm2": {"Ni*": 7.6, "Ni(cyclo[C(CHCH3)CHCHCHCH])*": 2.3}, "one_of_its_routes": "Ni(EtCp)2(g) → Ni* + 2 cyclo[C(CHCH3)CHCHCHCH](g) + H2(g)", "steps": [{"step": "Ni(EtCp)2(g) → Ni(EtCp)2*", "values": "as above"}, {"step": "Ni(EtCp)2* → Ni(cyclo[C(CHCH3)CHCHCHCH])(EtCp)* + H*", "values": "as above"}, {"step": "Ni(cyclo[C(CHCH3)CHCHCHCH])(EtCp)* → Ni(EtCp)* + cyclo[C(CHCH3)CHCHCHCH]*", "values": "as above"}, {"step": "Ni(EtCp)* → Ni(cyclo[C(CHCH3)CHCHCHCH])* + H*", "values": "as above"}, {"step": "Ni(cyclo[C(CHCH3)CHCHCHCH])* → Ni* + cyclo[C(CHCH3)CHCHCHCH]*", "values": "as above"}, {"step": "cyclo[C(CHCH3)CHCHCHCH]* → cyclo[C(CHCH3)CHCHCHCH](g)", "times": "2", "values": "as above"}, {"step": "2 H* → H2*", "values": "as above"}, {"step": "H2* → H2(g)", "values": "as above"}]}, "by_thermodynamics": {"about": "Each reactant's most favourable overall reaction by itself or with the film, whatever its rate, among the calculated solids and this network's gases, by rev-vdW-DF2's free energy at 300 °C.", "Ni(EtCp)2": {"reaction": "29 NiSi(s) + Ni(EtCp)2(g) → 15 Ni2Si(s) + 14 SiC(s) + 9 H2(g)", "electronic energy, and free energy at 200, 300 and 400 °C with each gas at 1 bar, in eV": {"rev-vdW-DF2": [-4.05, -9.72, -10.52, -11.3], "r²SCAN+rVV10": [-5.34, -11.01, -11.81, -12.59], "optB88-vdW": [-5.09, -10.76, -11.56, -12.34], "RPBE": [-0.19, -5.87, -6.67, -7.44]}, "agreement": "The functionals agree on the sign at 300 °C, where they differ by up to 5.14 eV, or 51% of its mean size."}, "SiCl4": "none", "H2": "none"}, "decomposition_in_the_gas": {"method": "Single points in Gaussian bases in our DFT code, on PBE0-D3(BJ) structures, for the single steps that a search with the learned potential OrbMol-v2 found likeliest. Saddles have transition-state theory's rates, and bonds that break without one a ceiling, from rejoining at every collision. The rates are for 10 Pa of the vapour in 100 Pa of N2, and are forward ones alone, so less is lost where the products rejoin. Surfaces, chains and routes of several steps aren't counted, and can be far faster. Against 5 measured rates of silanes' and aluminium alkyls' eliminations at high pressure, the rates were off by a mean factor of 18.1 in ωB97M-V, 19.8 in PBE0-D3(BJ) and 86.0 in r²SCAN-D4. As free-energy barriers, in ωB97M-V, 8 differences between them of over 0.2 eV (0.68 on average) were 29% off, and 100% had the right sign. So ωB97M-V missed our pass mark (tenfold, with differences under 50% off and 85% right in sign). No transition metal's rate was checked, nor the slowing at low pressure. These rates aren't in the simulation.", "Ni(EtCp)2": {"fastest_at_400_°C": "Ni(EtCp)2 → NiH(EtCp) + cyclo[C(CHCH3)CHCHCHCH]", "log10 of a ceiling on the calculated channels' forward rate per second at 200, 300 and 400 °C": {"ωB97M-V": [-12.8, -8.1, -4.6], "PBE0-D3(BJ)": [-11.4, -7.0, -3.7], "r²SCAN-D4": [-8.5, -4.0, -0.8], "ωB97M(2)": [-11.2, -6.0, -2.4]}}, "SiCl4": {"fastest_at_400_°C": "SiCl4 → SiCl3 + Cl", "log10 of a ceiling on the calculated channels' forward rate per second at 200, 300 and 400 °C": {"ωB97M-V": [-33.7, -25.2, -19.3], "PBE0-D3(BJ)": [-31.8, -23.6, -18.0], "r²SCAN-D4": [-31.6, -23.5, -17.9], "ωB97M(2)": [-33.3, -24.9, -19.1], "CCSD(T)": [-32.7, -24.4, -18.6]}}, "H2": {"fastest_at_400_°C": "H2 → 2 H", "log10 of a ceiling on the calculated channels' forward rate per second at 200, 300 and 400 °C": {"ωB97M-V": [-39.8, -31.6, -25.8], "PBE0-D3(BJ)": [-38.0, -30.1, -24.5], "r²SCAN-D4": [-39.4, -31.3, -25.6], "ωB97M(2)": [-39.8, -31.6, -25.8], "CCSD(T)": [-40.2, -31.9, -26.1]}}}}, "simulated_growth": {"about": "Simulated every 25 °C. Growth is the metal's atoms a nm² in the last cycle, and counts from 0.15. It's unlimited, as in chemical vapour deposition, if it's over 30 or if a dose of the precursor by itself still deposits over a quarter as much after 200 to 1,900 s of it, on the shared steps, which lack any traps or routes that this cycle's add. That deposit may then still be changing, by tenfold or more. What one reactant deposits otherwise is named at about that share, and etching is a net loss of the metal. Such rates assume an endless supply of gas. Self-limited growth needn't be saturated, since the cycle may clear the residues that stop a reactant by itself. A window is where growth is self-limited, the metal's share of the deposit is within 9 at.% of the film's, the precursor doesn't go on depositing with its residues, and no foreign solid is named. One is named only if it's favoured at the end of every dose (in unlimited growth, of the precursor's), among the elements and the incomplete set of compounds, nearly all binary, that were calculated. The face also has to hold over one atom a nm² of each of its foreign elements, even if only in whole ligands, so a solid may be favoured within a window too. Of several, the one that gains most for each of its atoms is named, though another may be more stable. Wherever growth passed those tests as self-limited, up to five cycles were also run with the precursor's dose 100 times as long, and likewise with that of any co-reactant with Al or Zn. The precursor's part of a deposit is its metal, and that co-reactant's is all the rest. Unless that part was then under 4.5 atoms a nm², or under 7.5 times the usual growth, whole runs followed with the dose 10 and 100 times as long, and one that swings gives its mean. A rise from one length to the next is steep if each usual dose's length adds over 0.15 atoms a nm², and over a quarter of the usual growth. Growth doesn't count as self-limited where that part passes 45 atoms a nm² (80 for the precursor on a metal, with a co-reactant of Si or B, or with one of Al or Zn where the precursor alone deposits under 0.15) with or after a steep rise, even if it then levels off. Where the hundredfold dose gave under 45, but over 13.5 and over 22.5 times the usual growth, a dose 1,000 times as long was run too, which counts only if its own rise is steep. All those runs start from the clean face, which a longer dose can poison sooner, so a rise can be missed. The amounts are given up to 400 °C, and not for the further runs. All four functionals put every checked deposition from a halide, a carbonyl or RuO4 too far uphill, by about half of its enthalpy's mean size, so a lack of growth, or etching, may be false even where they agree.", "doubt": "Any metal from the precursor by itself grows at this compound face's rates, though it would soon cover the face, so such growth may be false. The precursor's carbon has no sink in the model's main runs, so any that stays shuts the face, and limits the growth by assumption. A lack of deposition by the precursor alone, or a window's upper end, is therefore no sign that it's stable. In the other limit, if its carbon can also become graphite with no barrier, which may be too easy, the precursor alone first goes on depositing at 325 °C in rev-vdW-DF2. Only bare C atoms and chains become graphite, so any other fragments can jam the face, and delay that by over 100 K.", "rev-vdW-DF2": {"outcomes": {"50 to 175 °C": "no growth of NiSi", "200 °C": "no growth of NiSi, with solid C favoured", "225 to 250 °C": "no growth of NiSi", "275 to 300 °C": "no growth of NiSi, with solid C favoured", "325 to 550 °C": "unlimited growth, off the film's composition, with solid C favoured", "575 to 650 °C": "unlimited growth, off the film's composition, with solid C favoured; the precursor by itself deposits more if its residues can form Ni3C (which is unstable to its elements at 300 °C, and so stands for an impure film)"}, "°C": [100, 150, 200, 250, 300, 350, 400], "Ni in a cycle": [0.024, 0.046, 0.015, 0.011, 0.076, 0.55, 3.1], "Si in a cycle": [0, 0.022, 0, 0, 0, 0, 0], "Ni from the precursor alone, with no sink for its carbon": [0.018, 0.018, 0.013, 0, 0.075, 0.55, 3.0], "Ni from the precursor alone, if its residues can form solids, and its carbon graphite, with no barrier": [0.018, 0.018, 0.013, 0, 0.075, 0.55, 3.0], "still_changing_in_the_last_cycle": "150, 225 and 275 °C", "earlier_cycles_that_did_grow_where_the_last_doesn't,_if_ten_or_more": {"150 °C": 22, "175 °C": 32, "200 °C": 13, "275 °C": 11}, "C left in broken ligands by its first dose": [15, 16, 17, 17, 17, 17, 16], "at_300_°C_where_the_cycles_give_no_growth": {"left_on_each_nm2": {"Ni*": 7.8, "NiCl*": 4.7, "Ni(cyclo[C(CHCH3)CHCHCHCH])*": 2.4}, "most_limiting_step": "cyclo[C(CHCH3)CHCHCHCH]* → cyclo[C(CHCH3)CHCHCHCH](g), in the dose and purge of Ni(EtCp)2. Its barrier on the bare face is 2.38 eV. Made ten times faster both ways, it raises the growth a few cycles later from 0.076 to 0.26, the most of 7 tried that pile up no residue. Over the last 20 of 200 more cycles the mean growth is 0.26 with that haste, and 0.075 without."}}, "r²SCAN+rVV10": {"outcomes": {"50 to 175 °C": "no growth of NiSi", "200 °C": "no growth of NiSi, with solid SiC favoured", "225 to 400 °C": "no growth of NiSi, with solid C favoured", "425 to 475 °C": "unlimited growth, off the film's composition, with solid C favoured", "500 to 575 °C": "growth, off the film's composition, with solid C favoured; the deposit rises steeply with a longer dose of Ni(EtCp)2, to several layers", "600 °C": "growth, off the film's composition, with solid C favoured; the deposit rises steeply with a longer dose of Ni(EtCp)2, to several layers; the precursor by itself deposits more if its residues can form Ni3C (which is unstable to its elements at 300 °C, and so stands for an impure film)", "625 to 650 °C": "unlimited growth, off the film's composition, with solid C favoured; the precursor by itself deposits more if its residues can form Ni3C (which is unstable to its elements at 300 °C, and so stands for an impure film)"}, "°C": [100, 150, 200, 250, 300, 350, 400], "Ni in a cycle": [0, 0.018, 0.0079, 0.013, 0.024, 0.0069, 0.13], "Si in a cycle": [0, 0, 0, 0.0062, 0, 0, 0], "Ni from the precursor alone, with no sink for its carbon": [0, 0.013, 0.01, 0.0056, 0.027, 0.026, 0.13], "Ni from the precursor alone, if its residues can form solids, and its carbon graphite, with no barrier": [0, 0.013, 0.01, 0.0056, 0.027, 0.026, 0.13], "still_changing_in_the_last_cycle": "200 and 250 °C", "earlier_cycles_that_did_grow_where_the_last_doesn't,_if_ten_or_more": {"225 °C": 12, "250 °C": 10, "275 °C": 27, "300 °C": 16, "350 °C": 16, "375 °C": 13}, "C left in broken ligands by its first dose": [17, 14, 16, 17, 17, 17, 17], "at_400_°C_where_the_cycles_give_no_growth": {"left_on_each_nm2": {"Ni*": 7.8, "NiCl*": 4.7, "Ni(cyclo[C(CHCH3)CHCHCHCH])*": 2.3, "CHCC*": 0.16}, "most_limiting_step": "cyclo[C(CHCH3)CHCHCHCH]* → cyclo[C(CHCH3)CHCHCHCH](g), in the dose and purge of Ni(EtCp)2. Its barrier on the bare face is 2.71 eV. Made ten times faster both ways, it raises the growth a few cycles later from 0.13 to 0.44, the most of 5 tried that pile up no residue. Over the last 20 of 200 more cycles the mean growth is 0.45 with that haste, and 0.13 without."}}, "optB88-vdW": {"outcomes": {"50 to 275 °C": "no growth of NiSi", "300 to 650 °C": "unlimited growth, off the film's composition, with solid C favoured"}, "°C": [100, 150, 200, 250, 300, 350, 400], "Ni in a cycle": [0.022, 0, 0, 0.025, 0.24, 1.7, 8.7], "Si in a cycle": [0, 0, 0, 0, 0, 0, 0], "Ni from the precursor alone, with no sink for its carbon": [0.023, 0.0077, 0, 0.028, 0.24, 1.7, 8.6], "Ni from the precursor alone, if its residues can form solids, and its carbon graphite, with no barrier": [0.023, 0.0077, 0, 0.028, 0.24, 1.7, 8.6], "still_changing_in_the_last_cycle": "75 to 125 and 200 °C", "earlier_cycles_that_did_grow_where_the_last_doesn't,_if_ten_or_more": {"150 °C": 29, "175 °C": 11, "250 °C": 10}, "C left in broken ligands by its first dose": [16, 14, 17, 17, 17, 17, 16], "at_275_°C_where_the_cycles_give_no_growth": {"left_on_each_nm2": {"Ni*": 7.0, "NiCl*": 4.7, "Ni(cyclo[C(CHCH3)CHCHCHCH])*": 2.4, "H*": 0.17}, "most_limiting_step": "cyclo[C(CHCH3)CHCHCHCH]* → cyclo[C(CHCH3)CHCHCHCH](g), in the dose and purge of Ni(EtCp)2. Its barrier on the bare face is 2.36 eV. Made ten times faster both ways, it raises the growth a few cycles later from 0.086 to 0.29, the most of 7 tried that pile up no residue. Over the last 20 of 200 more cycles the mean growth is 0.29 with that haste, and 0.085 without."}}, "RPBE": {"outcomes": {"50 to 650 °C": "no growth of NiSi"}, "°C": [100, 150, 200, 250, 300, 350, 400], "Ni in a cycle": [0, 0, 0, 0, 0, 0, 0], "Si in a cycle": [0, 0, 0, 0, 0, 0, 0], "Ni from the precursor alone, with no sink for its carbon": [0, 0, 0, 0, 0, 0, 0], "Ni from the precursor alone, if its residues can form solids, and its carbon graphite, with no barrier": [0, 0, 0, 0, 0, 0, 0], "C left in broken ligands by its first dose": [0, 0, 0, 0, 0, 0, 0], "at_400_°C_where_the_cycles_give_no_growth": {"left_on_each_nm2": {"Si*": 2.6, "Ni*": 2.2}, "most_limiting_step": "Ni(EtCp)2* → Ni(cyclo[C(CHCH3)CHCHCHCH])(EtCp)* + H*, in the dose and purge of Ni(EtCp)2. Its barrier on the bare face is 0.81 eV. Made ten times faster both ways, it raises the growth a few cycles later from 0.00052 to 0.0055, the most of 7 tried that pile up no residue. Over the last 20 of 200 more cycles the mean growth is 0.015 with that haste, and 0.00059 without."}}, "rev-vdW-DF2, if every adsorbate crowds every other": {"50 to 250 °C": "no growth of NiSi", "275 °C": "no growth of NiSi, with solid C favoured", "300 to 650 °C": "no growth of NiSi"}, "rev-vdW-DF2, if a metal atom can join or leave the film with one halogen, as at a kink": {"50 to 175 °C": "no growth of NiSi", "200 °C": "no growth of NiSi, with solid C favoured", "225 to 250 °C": "no growth of NiSi", "275 to 300 °C": "no growth of NiSi, with solid C favoured", "325 to 550 °C": "unlimited growth, off the film's composition, with solid C favoured", "575 to 650 °C": "unlimited growth, off the film's composition, with solid C favoured; the precursor by itself deposits more if its residues can form Ni3C (which is unstable to its elements at 300 °C, and so stands for an impure film)"}}, "one_simulated_cycle": {"about": "Cycle 100 of rev-vdW-DF2's simulation at 325 °C, on each nm². Only the largest amounts are given.", "doses": [{"dose": "Ni(EtCp)2", "gases_given_off_less_taken_up": {"cyclo[C(CHCH3)CHCHCHCH](g)": 0.42, "H2(g)": 0.21, "Ni(EtCp)2(g)": -0.21}, "left_after_its_purge": {"Ni*": 7.8, "NiCl*": 4.7, "Ni(cyclo[C(CHCH3)CHCHCHCH])*": 2.4}, "change_in_solids": {"Ni(s)": 0.21}}, {"dose": "SiCl4", "gases_given_off_less_taken_up": {}, "left_after_its_purge": {"Ni*": 7.8, "NiCl*": 4.7, "Ni(cyclo[C(CHCH3)CHCHCHCH])*": 2.4}, "change_in_solids": {}}, {"dose": "H2", "gases_given_off_less_taken_up": {}, "left_after_its_purge": {"Ni*": 7.8, "NiCl*": 4.7, "Ni(cyclo[C(CHCH3)CHCHCHCH])*": 2.4}, "change_in_solids": {}}]}, "simulated_window_up_to_400_°C": {"rev-vdW-DF2": "none", "r²SCAN+rVV10": "none", "optB88-vdW": "none", "RPBE": "none", "agreement": "No functional has one.", "rev-vdW-DF2, if every adsorbate crowds every other": "none", "rev-vdW-DF2, if a metal atom can join or leave the film with one halogen, as at a kink": "none"}}